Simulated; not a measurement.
{"formula": "V6PtGa5", "space_group": "Immm", "property": "orbital make-up of the electronic states", "method": {"name": "r²SCAN, with Löwdin's projections of the states", "program": "our DFT code", "known_error": "In our tests on 61 crystals, our DFT code and VASP agreed within 0.05 eV on a centre and 1 point on a share nine times in ten, but another choice of orbitals often changes a share by 10 to 60% of itself, and typically moves a centre by 0.1 eV, or by 0.3 for an early metal's d and 0.7 for a metal's p."}, "notes": ["Our DFT code projects the states on free atoms' orbitals, made orthogonal by Löwdin's method, and our own script averages over energy, so counts and shares are approximate.", "A shell's centre is the mean energy of the middle 80% of its filled states, over all its element's atoms, and its marks are the means around their 10% and 90% points. Its count includes its share of the bonds, so a formally empty shell has one too.", "Energies are from the Fermi level, and states are counted down to −12 eV, or −17 for V 3d, Ga 4s and Ga 4p. A shell may have gaps between its marks, so its centre is a mean and needn't be a level. Weight in a distant band can pull a mark far out, and the centre too.", "Densities of states are of both spins, and are converged to about 5%, except beside narrow peaks and in dips. Those at the Fermi level are averaged over about 0.1 eV, so beside a steep edge they take in its tail.", "The rest of the states lies in shells that aren't named, such as most elements' outer s, or in no orbital, as between the atoms. Most metals' empty p shells aren't projected on, so their neighbours' counts and shares take in part of that weight.", "These states are calculated without spin–orbit coupling, which would split Pt 5d.", "The remaining notes are on the crystal's structure and ground state.", "r²SCAN can give a metal moments that are too large, or that the real one lacks, and can choose the wrong order.", "r²SCAN's large moments on V made several metals' volumes over 5% too large in our tests."], "values": {"filled_shells": {"V 3d": {"electrons_per_atom": 3.9, "centre_eV": -1.92, "lower_mark_eV": -4.4, "upper_mark_eV": -0.7}, "Pt 5d": {"electrons_per_atom": 8.9, "centre_eV": -4.14, "lower_mark_eV": -5.6, "upper_mark_eV": -1.9}, "Ga 4s": {"electrons_per_atom": 1.1, "centre_eV": -7.47, "lower_mark_eV": -10.2, "upper_mark_eV": -3.3}, "Ga 4p": {"electrons_per_atom": 2.5, "centre_eV": -3.87, "lower_mark_eV": -8.1, "upper_mark_eV": -1.4}}, "states_at_the_fermi_level_per_eV_per_atom": 0.35, "mean_states_per_eV_per_atom_in_ranges_from_the_fermi_level": {"−1.5 to 0 eV": 0.67, "−0.3 to 0 eV": 0.3, "0 to 0.3 eV": 0.38, "0 to 1.5 eV": 0.84}, "shares_at_the_fermi_level_percent": {"V 3d": 73, "Ga 4p": 14, "Pt 5d": 5, "Ga 4s": 2, "the rest": 6}, "states_at_the_fermi_level_per_eV_per_atom_of_its_element": {"V 3d": 0.51, "Pt 5d": 0.2, "Ga 4s": 0.016, "Ga 4p": 0.12}}, "structure": {"cell": {"a": 3.715, "b": 7.96, "c": 11.6}, "sites": [["V", "4g", 0, 0.2607, 0], ["V", "8l", 0, 0.2438, 0.3314], ["Pt", "2b", 0, 0.5, 0.5], ["Ga", "2c", 0.5, 0.5, 0], ["Ga", "4i", 0, 0, 0.1553], ["Ga", "4j", 0.5, 0, 0.3298]], "relaxed_in": "r²SCAN", "starting_structure": "a calculated one from the Alexandria database"}, "ground_state": {"method": "r²SCAN", "program": "our DFT code", "energy_above_hull_meV_per_atom": 0, "magnetic_order": "antiferromagnetic"}, "notes_on_the_results": {"notes": ["Within 1.5 eV of the Fermi level the density of states, per eV and atom and averaged over about 0.1 eV, is highest (1.60) at +1.40 eV. Within 1.5 eV of the Fermi level it is lowest (0.28) at −0.25 eV."]}, "run_times": {"this_property": ["Our DFT code, r²SCAN single point with density of states (12 atoms, 11×11×11 k-mesh, 20×20×20 k-mesh for the density of states, spin-polarised): 7.5 min on 16 vCPUs (AMD EPYC)."]}}